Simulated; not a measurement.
{"material": "amorphous Zr₈₄Y₁₆ oxide", "nominal_atomic_percent": {"O": 65.75, "Y": 5.48, "Zr": 28.77}, "how_its_cells_were_made": "The learned potential PET-MAD-S 1.6 cooled 6 melts of about 101 atoms (starting temperature 3600 to 4200 K) at 80 to 830 K/ps, with its pressure corrected to DFT's, to 45% of their starting temperature, and then to 300 K in a few ps. VASP, in r²SCAN+rVV10 without spin, then relaxed each glass's atoms and volume at 0 K. Springs kept the hot anions from pairing. So fast a quench leaves more disorder than a real glass has, and the composition may really crystallise or unmix.", "cell": "Number 1 of 6. One cell's values scatter about the glass's.", "atoms_in_the_cell": {"O": 67, "Y": 6, "Zr": 29}, "structure": {"method": "A learned potential's quench, last relaxed in r²SCAN+rVV10 by our DFT code.", "cubic_cell_side_angstrom": 11.022, "positions_angstrom": {"O": [[9.96, 8.03, 6.33], [8.84, 3.55, 4.12], [0.42, 1.67, 8.16], [4.01, 3.5, 1.74], [8.23, 0.97, 3.92], [6.2, 4.55, 4.47], [3.82, 3.52, 4.34], [7.49, 8.5, 8.12], [10.59, 3.69, 10.05], [2.15, 2.49, 0.68], [10.08, 5.72, 4.73], [6.28, 6.15, 10.16], [7.31, 7.06, 5.32], [3.04, 1.73, 6.87], [3.0, 10.41, 4.53], [5.24, 5.81, 7.7], [8.57, 3.6, 1.52], [1.5, 5.0, 0.61], [2.93, 5.82, 9.51], [9.51, 8.54, 10.42], [10.15, 0.47, 5.49], [10.25, 1.22, 11.01], [9.04, 10.18, 1.4], [2.68, 5.48, 3.03], [8.11, 5.88, 3.0], [2.55, 8.42, 2.84], [7.93, 4.23, 9.98], [6.23, 4.59, 1.69], [7.58, 7.71, 1.29], [0.54, 4.81, 7.96], [5.38, 9.3, 5.4], [0.2, 6.75, 2.65], [10.27, 3.06, 6.41], [7.63, 0.03, 6.84], [1.9, 7.69, 5.51], [5.63, 9.27, 10.26], [0.62, 7.45, 8.61], [0.02, 0.81, 2.98], [2.48, 3.05, 9.09], [9.48, 6.08, 8.97], [9.65, 5.91, 0.74], [4.09, 1.11, 10.32], [0.4, 9.56, 1.38], [1.34, 10.99, 10.09], [5.48, 3.21, 7.29], [2.77, 4.61, 6.64], [3.33, 10.59, 1.31], [8.68, 2.21, 8.5], [7.07, 9.77, 3.32], [0.19, 3.49, 2.9], [9.29, 8.35, 3.41], [4.31, 6.61, 5.51], [0.36, 9.55, 4.06], [9.96, 10.21, 8.54], [7.89, 4.74, 7.15], [5.03, 3.52, 9.85], [1.45, 2.54, 4.95], [6.15, 1.23, 1.56], [7.62, 0.19, 10.25], [0.65, 7.38, 0.2], [5.04, 0.14, 8.16], [4.04, 5.93, 0.84], [5.17, 7.28, 3.13], [2.77, 1.42, 2.97], [5.43, 1.31, 4.64], [3.18, 8.2, 0.11], [3.94, 8.15, 8.33]], "Y": [[2.34, 6.67, 7.49], [8.42, 2.25, 10.79], [6.88, 10.04, 0.99], [3.37, 10.05, 10.02], [5.86, 7.72, 6.86], [7.05, 2.8, 3.02]], "Zr": [[11.02, 7.66, 4.7], [6.7, 10.9, 5.04], [1.38, 3.15, 7.02], [4.29, 2.02, 8.48], [2.15, 6.93, 1.45], [9.6, 10.46, 3.36], [8.17, 5.23, 5.19], [10.52, 10.31, 10.66], [6.38, 4.54, 8.72], [1.73, 10.44, 2.74], [7.19, 7.72, 3.38], [2.18, 3.47, 2.89], [9.91, 7.94, 1.34], [0.9, 2.04, 10.16], [9.67, 8.04, 8.29], [4.63, 4.6, 5.97], [6.76, 10.29, 8.74], [3.24, 4.21, 10.83], [3.62, 8.32, 4.51], [3.41, 1.34, 4.93], [10.41, 2.22, 4.47], [9.67, 0.81, 7.39], [4.12, 1.39, 1.26], [4.75, 5.26, 2.83], [9.95, 4.99, 2.65], [4.49, 7.17, 10.06], [9.59, 4.08, 8.23], [7.6, 5.54, 0.62], [0.29, 5.82, 10.01]]}}, "density": {"method": "The volume that VASP's r²SCAN+rVV10 gave after the learned potential's quench.", "known_error": "It was 4% from the measured density (root mean square) in 45 oxide glasses and dense films.", "g_per_cm3": 5.27}, "thermal_conductivity": {"method": "Calculated by the harmonic theory of Allen and Feldman, in r²SCAN+rVV10 without spin, by our plane-wave PAW DFT code. That relaxed the cell's atoms again at its volume, to 0.003 eV/Å, and found its force constants by perturbation theory, at 500 eV and Γ. They were interpolated to 4×4×4 wavevectors, with the long-ranged forces of the Born charges. A mode's diffusivity sums its couplings to the others by the heat flux, and we gave that sum's delta function a Gaussian's standard deviation of 1.1 meV, which is four spacings of the lower half of the modes. The modes have Bose–Einstein statistics, and the structure is frozen at every temperature. Anharmonicity, the long free paths of sound waves, any electrons' heat and a film's interfaces are left out.", "known_error": "It usually reads low, and it failed its check on films. For about 55 bulk oxide glasses at room temperature, it gave a median 0.8 of the measured value, and 0.65 to 1.1 for eight in ten. About a quarter of those were measured as diffusivities, which we multiplied by our own heat capacities. For 19 oxide and nitride films the median was 0.8 too, but that range was 0.5 to 1.6, and it predicted the changes between one laboratory's films no better than assuming none. In–Zn and In–Ga–Zn oxides read 0.45 to 0.75, and no oxide of Hf or Zr could be checked. Other temperatures are nearly unchecked, and the cold values can be much lower still, as Si₃N₄'s was at 100 K.", "cautions": ["Some of these results are doubtful; see the notes after them."], "at_300_k_w_per_m_k": 0.955, "along_x_y_and_z_at_300_k_w_per_m_k": [0.947, 0.943, 0.975], "by_temperature_w_per_m_k": {"100 K": 0.468, "150 K": 0.661, "200 K": 0.796, "250 K": 0.89, "300 K": 0.955, "400 K": 1.03, "500 K": 1.08, "600 K": 1.1}, "notes_on_the_results": {"cautions": ["In this cell, some interpolated modes away from Γ are imaginary, and are left out."]}}, "dielectric_response": {"method": "Perturbation theory in r²SCAN+rVV10 by our DFT code, on a shifted 2×2×2 mesh, with the ions' part from the harmonic modes at Γ. One soft mode can dominate that part in a cell.", "known_error": "These weren't themselves checked against measurements. In 356 oxide cells both constants were a median 2% above those of a method in VASP, whose static constant erred by about 25% against measured oxides. That one was 1.6 to 1.8 times too high for five of nine films with much La or Zr, and only 0.4 to 0.6 of the four highest measured constants, those of Nb₂O₅, SrTa₂O₆, LaLuO₃ and a bismuth borate.", "electronic_dielectric_constant": 4.46, "static_dielectric_constant": 25.0, "mean_born_charges_e": {"O": -2.55, "Y": 3.96, "Zr": 5.08}}, "notes_on_the_results": {"remarks": ["2 of the 6 melts showed Bragg peaks at first, and ended amorphous only when cooled again, faster."]}, "run_times": ["r²SCAN+rVV10 relaxation, perturbation theory with a field and Allen–Feldman sums in our DFT code (102 atoms): 576 s on 16 vCPUs (AMD EPYC)."]}